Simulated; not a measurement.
{"formula": "KPbMnCl5", "space_group": "C2/c", "property": "refractive index and optical absorption", "method": {"name": "r²SCAN+U+rVV10 by independent particles, moved to HSE06's gap, without excitons, local fields, phonons or spin–orbit coupling", "program": "dft", "known_error": "We have no test on magnets, and in our tests on 54 other crystals with direct gaps over 1.2 eV, it missed the refractive index measured below the gap by 3% on average."}, "notes": ["In a magnet one shift for all transitions is crude, and those within an ion's own shell, which colour many such crystals, are missing. If p, d or f levels of Pb form a band edge, spin–orbit coupling mixes them, which can brighten a weak or forbidden transition, though not one that parity forbids, and can shrink the spread between polarisations.", "Spin–orbit coupling, which is left out, narrows the band gap by an estimated 0.68 eV, and may move the onsets by as much.", "The onsets share the error of HSE06's gap. In our tests on 44 magnetic insulators of 3d metals, HSE06 missed the measured gap, mostly an edge of absorption, by 0.7 eV on average, and was usually too wide.", "The remaining notes are on the crystal's structure and ground state.", "In our tests on five chlorides and bromides, the gap in r²SCAN with a U was up to 1.5 eV too narrow.", "With spin–orbit coupling a gap in r²SCAN+U+rVV10 is usually too narrow, so it needn't be nearer the real one than the gap without.", "r²SCAN+U+rVV10 can choose the wrong magnetic order, or give one to a crystal that really has none."], "structure": {"cell": {"a": 8.909, "b": 12.293, "c": 9.737, "beta": 112.25}, "sites": [["K", "4e", 0, 0.3575, 0.25], ["Pb", "4a", 0, 0, 0], ["Mn", "4e", 0, 0.6831, 0.25], ["Cl", "4e", 0, 0.1102, 0.25], ["Cl", "8f", 0.1368, 0.2064, 0.6364], ["Cl", "8f", 0.1657, 0.4327, 0.9455]], "relaxed_in": "r²SCAN+U+rVV10 (U = 1.7 eV on Mn)", "starting_structure": "a calculated one from the Alexandria database"}, "values": {"refractive_index_at_long_wavelengths": 1.77, "electronic_permittivity": 3.13, "refractive_index_at_589_nm": 1.81, "refractive_index_at_589_nm_by_polarisation": {"nearly perpendicular to the bc plane": 1.8, "at 6° from c": 1.82, "along b": 1.82}, "birefringence_at_long_wavelengths": 0.024, "birefringence_at_589_nm": 0.025, "abbe_number": 26, "onset_of_direct_absorption_at_1_per_μm_eV": 4.85, "onset_above_band_gap_eV": 0.09, "onset_of_direct_absorption_at_10_per_μm_eV": 5.08, "direct_absorption_at_589_nm_per_μm": 0, "efficiency_of_an_ideal_solar_cell_0.5_μm_thick_by_direct_absorption_percent": 0.0}, "ground_state": {"method": "r²SCAN+U+rVV10", "program": "dft", "energy_above_hull_meV_per_atom": 87, "magnetic_order": "antiferromagnetic"}, "notes_on_the_results": {"notes": ["Every transition is moved up by 0.63 eV, which makes the least direct gap 4.85 eV, as in HSE06. The band gap in HSE06 is 4.76 eV, and without phonons nothing is absorbed between the two.", "The transition across r²SCAN+U+rVV10's least direct gap, at Γ, is weak: its Kane energy 2|p|²/m is 0.52 eV, as a mean over polarisations. The first transition at that point whose mean Kane energy is 1 eV or more lies 0.61 eV higher.", "Some polarisation reaches 1 per μm at 4.85 eV, and at 4.98 eV all of them do, a spread of 0.13 eV. The first polarisation lies nearly perpendicular to the bc plane and the last along b, 90° apart.", "Up to 12 eV, the mean ε₂, smoothed by 0.1 eV, has peaks of 2.8 at 5.6 eV and 4.2 at 6.9 eV."]}, "run_times": {"this_property": ["HSE06 single point with band energies (16 atoms, 12 k-points, bands at 4 k-points, spin-polarised): 24 s on 16 vCPUs (AMD EPYC).", "r²SCAN+U+rVV10 single point with independent-particle optics (16 atoms, 84 k-points, 169 bands, k·p interpolation between the k-points, spin-polarised): 4.8 min on 16 vCPUs (Intel Xeon).", "r²SCAN+U+rVV10 single point with independent-particle optics (16 atoms, 84 k-points, 1 k-point for the optics, 52 empty bands, spin-polarised): 47 s on 16 vCPUs (AMD EPYC).", "Together these used 97 vCPU-minutes."]}}